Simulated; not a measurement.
{"formula": "Sr2Ca3Sb3", "space_group": "P6_3/mcm", "property": "a calculation that gave no result", "of": {"calculation": "magnetocrystalline anisotropy", "settings": {"functional": "r2SCAN", "self-consistent": false}}, "method": {"name": "magnetocrystalline anisotropy, for the crystal as relaxed in r²SCAN+rVV10", "program": "dft"}, "caution": "The crystal's structure or ground state is in some doubt; see the notes after the results.", "structure": {"cell": {"a": 9.183, "c": 7.298}, "sites": [["Sr", "4d", "1/3", "2/3", 0], ["Ca", "6g", 0.2512, 0, 0.25], ["Sb", "6g", 0.6153, 0, 0.25]], "relaxed_in": "r²SCAN+rVV10", "starting_structure": "a calculated one, made by putting other elements into a structure from the Materials Project or the Crystallography Open Database and relaxing it with the learned potential PET-OMat"}, "ground_state": {"method": "r²SCAN+rVV10", "program": "dft", "energy_above_hull_meV_per_atom": 27, "magnetic_order": "ferromagnetic", "kind_of_order_is_decided_in_this_method": false}, "notes_on_the_results": {"notes": ["The anisotropy is not settled, since the spins' response to spin–orbit coupling could not be solved.", "The remaining notes are on the crystal's structure and ground state.", "The magnetic order is undecided, since a rougher run with opposed spins, which are slight within the atomic spheres, ended near or below parallel spins and wasn't followed up. DFT often gives a metal weak moments that the real one lacks, so this one's may not be real."]}, "run_times": {"this_calculation": ["r²SCAN single point with force-theorem magnetic anisotropy, stopped by an error (16 atoms, 80 k-points, spin-polarised): 58 s on 16 vCPUs (AMD EPYC)."]}}